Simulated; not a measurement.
{"formula": "SrNiIn5", "space_group": "P4/mmm", "property": "relaxed structure and formation energy", "method": {"name": "r²SCAN", "program": "dft", "known_error": "On alloys and other crystals with few anions or none in our tests, it missed measured formation enthalpies by 0.05 eV per atom and volumes by 1.5% on average. Its competing phases and elements may have used any of our builds. Put on one zero, their energies agreed within 0.13 meV per atom in nine of ten, but about one magnetic run in fifty ended in another state."}, "notes": ["A learned potential took the relaxation's first steps, and DFT finished it. No distortion of lower symmetry was looked for, except any that an order of spins or orbitals brings, so the crystal may be unstable against one.", "The hull is built from a list of measured and predicted phases of these elements, in the same method. Most of those were relaxed by a learned potential and then loosely by DFT, which in a few left the potential's cell as it was.", "In our tests the cohesive energies of 22 transition metals missed by 0.4 eV per atom on average, and a compound carries its elements' errors in proportion.", "The states at the Fermi level are averaged over about 0.1 eV.", "A label such as In1 counts that element's sites, in the structure's order.", "The formation energy is relative to fcc Sr (ferromagnetic in r²SCAN, unlike the real metal; the moments lower that metal by about 8 meV per Sr atom), ferromagnetic fcc Ni and tetragonal In.", "Our list of phases has no other structure of this formula, so none was compared."], "values": {"formation_energy_eV_per_atom": -0.302, "energy_above_hull_meV_per_atom": 63, "cohesive_energy_eV_per_atom": 2.94, "band_gap_eV": 0.0, "states_at_fermi_level_per_eV_per_atom": 0.4, "unenhanced_sommerfeld_coefficient_mJ_per_K2_per_mol_of_atoms": 0.94, "density_g_per_cm3": 7.14, "volume_Å3_per_atom": 23.94, "magnetic_order": "none", "dimensions_of_bonding": 3, "is_polar": false, "nearest_neighbours_Å": {"Ni–In": 2.75, "Sr–In": 3.31}, "neighbours": {"Sr": "12 In (4 at 3.31 and 8 at 3.34 Å)", "Ni": "8 In at 2.75 Å [cube]", "In1": "4 Sr at 3.31 Å and 8 In at 3.34 Å [cuboctahedron]", "In2": "2 Ni at 2.75 Å, 7 In (1 at 2.90, 4 at 3.31 and 2 at 3.34 Å) and 2 Sr at 3.34 Å"}, "shortest_distances_of_other_pairs_Å": {"Sr–Ni": 3.83}, "lowest_mixture_of_other_formulas": [{"formula": "SrIn4", "space_group": "I4/mmm", "share_of_atoms": 0.536, "formation_energy_eV_per_atom": -0.407, "structure_is_from": "the Materials Project"}, {"formula": "Ni2In3", "space_group": "P-3m1", "share_of_atoms": 0.357, "formation_energy_eV_per_atom": -0.223, "structure_is_from": "the Materials Project"}, {"formula": "SrIn2", "space_group": "P6_3/mmc", "share_of_atoms": 0.107, "formation_energy_eV_per_atom": -0.621, "structure_is_from": "the Materials Project"}], "energy_above_that_mixture_meV_per_atom": 63}, "structure": {"cell": {"a": 4.676, "c": 7.666}, "sites": [["Sr", "1a", 0, 0, 0], ["Ni", "1b", 0, 0, 0.5], ["In", "1c", 0.5, 0.5, 0], ["In", "4i", 0, 0.5, 0.3109]], "relaxed_in": "r²SCAN", "before_relaxation": {"source": "a calculated one from the Alexandria database", "space_group": "P4/mmm", "cell": {"a": 4.716, "c": 7.829}, "sites": [["Sr", "1a", 0, 0, 0], ["Ni", "1b", 0, 0, 0.5], ["In", "1c", 0.5, 0.5, 0], ["In", "4i", 0, 0.5, 0.3116]]}}, "notes_on_the_results": {"notes": ["No lower state came from starting with parallel or opposed spins."]}, "run_times": {"relaxation_and_ground_state": ["The learned potential PET-OMat, first guess at the structure, which DFT may not use (7 atoms): 9 s on 4 vCPUs (Intel Xeon).", "r²SCAN single point, 10 runs: from 6 s (7 atoms, 192 k-points, light settings) to 18 s (14 atoms, 96 k-points, spin-polarised, light settings) on 4 vCPUs (AMD EPYC), summing to 2.1 min.", "r²SCAN relaxation (7 atoms, 216 k-points, 5 steps): 15 s on 4 vCPUs (AMD EPYC).", "r²SCAN single point with band energies (7 atoms, 294 k-points, bands at 144 k-points): 15 s on 4 vCPUs (AMD EPYC).", "Together these used 11 vCPU-minutes."]}}